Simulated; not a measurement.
{"formula": "MnTi2O4", "space_group": "I4_1/a", "property": "electric field gradients and quadrupole couplings", "method": {"name": "r²SCAN+U (U = 1.7 eV on Mn and 1.4 eV on Ti)", "program": "dft", "known_error": "In our tests on 74 crystals, none a known magnet or with a U, 83 quadrupole couplings lay typically 10% from the measured ones, but small ones can be far off, and in four salts with nearly degenerate d orbitals Fe's Mössbauer splittings were mostly 1.6 to 3 times too large."}, "notes": ["The gradients are for atoms at rest. Vzz is the tensor's principal value of largest size. A coupling is the size of eQVzz/h, for the isotope's tabulated quadrupole moment Q (Stone, IAEA, INDC(NDS)-0833, 2021).", "The gradients are those of the magnetic state, whose order, uneven filling of the orbitals or slight distortion can give a site a gradient or an asymmetry that the structure's symmetry forbids. Where it makes a site's atoms differ, the largest is given. An NQR line leaves out the hyperfine field of that order, which would split it.", "The remaining notes are on the crystal's structure and ground state.", "In our tests on oxides, the gap in r²SCAN with a U missed measured ones by 0.5 eV on average, and was about as often too wide as too narrow.", "r²SCAN+U can choose the wrong magnetic order, or give one to a crystal that really has none.", "With a U, an order of the d orbitals can distort a crystal far more than it really does."], "caution": "The crystal's structure or ground state is in some doubt; see the notes after the results.", "structure": {"origin_choice": 2, "cell": {"a": 6.106, "c": 8.739}, "sites": [["Mn", "4a", 0, 0.25, 0.125], ["Ti", "8d", 0, 0, 0.5], ["O", "16f", 0.0119, 0.026, 0.7404]], "relaxed_in": "r²SCAN+U (U = 1.7 eV on Mn and 1.4 eV on Ti)", "starting_structure": "a calculated one from the Materials Project"}, "values": {"sites": {"Mn": {"Vzz_1e21_V_per_m2": 0.45, "asymmetry": 0.0, "Vzz_axis": "along c", "isotope": "55Mn", "quadrupole_coupling_size_MHz": 3.57, "highest_NQR_line_MHz": 1.07}, "Ti": {"Vzz_1e21_V_per_m2": 4.35, "asymmetry": 0.19, "isotope": "49Ti", "quadrupole_coupling_size_MHz": 26.0, "highest_NQR_line_MHz": 5.54}, "O": {"Vzz_1e21_V_per_m2": 1.49, "asymmetry": 0.65, "isotope": "17O", "quadrupole_coupling_size_MHz": 0.925, "highest_NQR_line_MHz": 0.259}}}, "ground_state": {"method": "r²SCAN+U", "program": "dft", "energy_above_hull_meV_per_atom": 0, "magnetic_order": "ferrimagnetic", "kind_of_order_is_decided_in_this_method": false}, "notes_on_the_results": {"notes": ["Among the atoms of Mn, Vzz lies along 2 different directions.", "By Löwdin's projections, Mn's d orbitals hold 5.24 electrons, and dxy + dx²−y² − (dxz + dyz)/2 − dz² is +0.01, with z along the axis of Vzz. These counts move charge from anions to cations, so they compare only between sites with like neighbours, and to about 0.03 electron. A positive imbalance makes Vzz more positive, but uneven p orbitals, which aren't counted, often outweigh it.", "The remaining notes are on the crystal's structure and ground state.", "The crystal's relaxation began in space group Fd-3m with 14 atoms in the primitive cell, and didn't keep that symmetry.", "The lowest calculated mixture of competing phases rests on the fitted energy of Mn, with which that metal's compounds are usually off by 0.1 eV for each of its atoms, and seldom by over 0.3. Alloys and other metal-rich compounds of Mn are left out in r²SCAN+U, and one of them might lower the mixture.", "The magnetic order is undecided, since the lowest states are too close to rank with confidence.", "The gap depends on the order: in r²SCAN+U and on the same k-points, another state, with opposed spins and no net moment, has a gap that is 0.29 eV wider.", "The electrons with a U may settle in several states, and this is the lowest that a search found in this cell."]}, "run_times": {"this_property": ["r²SCAN+U single point with electric field gradients (14 atoms, 6×6×6 k-mesh, spin-polarised): 29 s on 16 vCPUs (AMD EPYC).", "r²SCAN+U single point (14 atoms, 6×6×6 k-mesh, spin-polarised): 41 s on 16 vCPUs (AMD EPYC).", "Together these used 19 vCPU-minutes."]}}